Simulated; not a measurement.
{"material": "amorphous Al₅₇Si₂₃K₂₀ oxide", "family": "silicate glasses and oxynitrides", "design": {"base": "Al", "second": "K", "second_percent": 20, "third": "Si", "third_percent": 23, "fourth": null, "fourth_percent": 0, "nitrogen": 0}, "nominal_atomic_percent": {"Al": 23.6, "K": 8.28, "O": 58.59, "Si": 9.52}, "method": "One cell of this glass, which learned potentials quenched from the melt and DFT then relaxed. One cell's values scatter about the glass's. Springs kept the hot anions from pairing. So fast a quench leaves more disorder than a real glass has, and the composition may really crystallise or unmix. VASP then calculated the cells in r²SCAN+rVV10 at one k-point, without spin. A cell counts as relaxed if no force is over 0.15 eV/Å. A learned potential proposes how the ions follow a strain or a field, and directions in which it slides are pinned. That can leave one cell's modulus a fifth too high. The moduli are Voigt's averages, an upper bound. Neighbours are counted within 1.32 times the cation's usual distance to its three nearest anions, and their means are over the cations. The mean bond length averages each kind of bond's median. The formation energy is from the elements' crystals and molecules, whose runs had their own cutoff and k-meshes, with no correction. The electrons' responses are plain r²SCAN's. The spectrum is of independent electrons on a finer mesh, with the empty bands raised by HSE06's shift. Tauc's line is fitted where α is 30,000 to 200,000 per cm, and no gap is given where it ends well below the cells' lowest transitions. The index is at 633 nm, from ε∞ in a finite field, with that spectrum's dispersion.", "check_against_measurements": {"summary": "Against measurements on dense films and bulk glasses of oxides and oxynitrides, this method's mean error, and its root-mean-square error in a change, were: density 1% low and 5% (45 cases); Young's modulus 18% low and 21% (29 cases); index 1% high and 3% (34 cases); dielectric constant κ 3% low and 37% (76 cases); Tauc gap 13% low and 23% (31 cases, and 1 with no value). Over amorphous materials of all sorts, they were 1% high and 2% for 50 bond lengths, and 1% high and 13% for 53 coordination numbers. No formation energy or thermal conductivity was compared.", "properties": {"density": {"bar": "met", "least_change_taken_as_resolved": "12%"}, "Young's modulus": {"bar": "missed, with an error in a change of 21% (23% among films), against a bar of 11% and 64% for predicting no change", "least_change_taken_as_resolved": "26%"}, "refractive index": {"bar": "missed, with an error in a change of 4.1% among films, against a bar of 3.5% and 19% for predicting no change", "least_change_taken_as_resolved": "7%"}, "dielectric constant κ": {"bar": "missed, with an error in a change of 37% (45% among films), against a bar of 15% and 90% for predicting no change", "least_change_taken_as_resolved": "45%"}, "Tauc gap": {"bar": "missed, with an error in a change of 23%, against a bar of 9% and 39% for predicting no change", "least_change_taken_as_resolved": "26%"}, "mean bond length": {"bar": "missed, with an error in a change of 2.7% among films, against a bar of 2% and 22% for predicting no change", "least_change_taken_as_resolved": "4%"}, "mean coordination number": {"bar": "missed, with an error in a change of 13% (15% among films), against a bar of 10% and 69% for predicting no change", "least_change_taken_as_resolved": "17%"}}}, "atoms_in_the_cell": {"Al": 24, "K": 8, "O": 58, "Si": 9}, "density_g_per_cm3": 2.641, "youngs_modulus_gpa": 72.076, "mean_coordination": 4.902, "mean_bond_length_angstrom": 2.091, "formation_energy_ev_per_atom": -3.037, "static_dielectric_constant": 7.182, "refractive_index": 1.56, "tauc_gap_ev": 5.522, "bulk_modulus_gpa": 52.029, "shear_modulus_gpa": 28.396, "electronic_dielectric_constant": 2.399, "hse06_gap_between_levels_at_gamma_ev": 5.021, "failures": [], "structure_from_the_learned_potential": {"cubic_cell_side_angstrom": 11.096, "positions_angstrom": {"Al": [[1.683, 6.131, 4.456], [1.198, 1.83, 9.552], [4.284, 4.885, 3.56], [2.645, 1.988, 3.42], [1.415, 3.557, 0.573], [2.64, 9.823, 2.244], [10.244, 7.589, 10.792], [2.882, 6.85, 1.548], [6.517, 10.442, 7.776], [8.842, 5.253, 7.325], [3.388, 10.859, 8.541], [4.409, 2.432, 10.136], [5.943, 5.567, 1.789], [6.831, 7.409, 10.986], [5.264, 10.484, 10.456], [10.899, 6.094, 2.13], [5.388, 8.98, 1.772], [7.911, 9.911, 10.397], [10.785, 2.961, 2.365], [8.008, 7.841, 8.592], [0.161, 4.94, 9.12], [3.156, 0.667, 0.704], [6.22, 5.387, 9.315], [2.108, 0.613, 6.356]], "K": [[4.026, 7.579, 7.726], [6.509, 3.391, 5.528], [7.475, 7.35, 4.338], [1.866, 3.839, 6.639], [0.282, 7.979, 7.562], [8.724, 4.202, 0.132], [9.398, 1.572, 6.041], [9.923, 10.044, 2.611]], "O": [[1.729, 7.638, 5.373], [10.908, 0.827, 9.794], [8.616, 1.977, 9.961], [0.326, 5.201, 5.04], [1.945, 10.183, 0.602], [3.629, 9.402, 4.928], [1.314, 10.186, 6.01], [4.406, 2.137, 0.8], [10.031, 3.225, 3.895], [3.964, 0.701, 9.968], [2.925, 0.497, 2.514], [5.961, 9.656, 6.308], [8.522, 8.076, 10.406], [6.27, 7.375, 1.625], [0.213, 8.778, 10.105], [1.993, 1.86, 0.052], [2.52, 9.476, 9.171], [4.46, 5.481, 9.271], [2.557, 4.822, 0.082], [3.218, 3.269, 9.186], [6.374, 9.166, 11.083], [8.749, 4.772, 5.608], [0.552, 3.449, 9.988], [9.631, 5.804, 3.32], [4.223, 3.015, 3.245], [9.123, 10.744, 0.179], [6.277, 1.334, 2.505], [6.342, 9.781, 2.989], [3.706, 8.378, 2.236], [5.298, 0.448, 4.646], [4.114, 5.654, 1.95], [8.015, 0.321, 4.294], [6.477, 7.205, 9.139], [6.643, 5.639, 11.063], [3.792, 0.054, 6.77], [10.339, 4.469, 7.747], [3.125, 5.219, 4.764], [1.509, 6.421, 2.685], [10.33, 6.08, 9.996], [4.468, 10.397, 0.913], [11.055, 4.46, 1.381], [7.863, 9.617, 8.565], [7.04, 1.059, 7.839], [1.947, 1.029, 8.087], [1.424, 9.469, 3.449], [1.469, 2.84, 2.412], [6.757, 0.333, 10.288], [6.038, 2.8, 9.635], [7.354, 4.761, 8.153], [10.101, 1.885, 1.144], [5.069, 10.035, 8.74], [2.139, 1.736, 5.069], [1.833, 5.526, 8.69], [8.876, 7.043, 7.382], [5.947, 5.36, 3.657], [2.366, 7.633, 0.059], [10.344, 7.528, 1.388], [6.26, 3.794, 1.623]], "Si": [[5.369, 2.569, 2.054], [9.747, 1.089, 10.855], [6.606, 0.166, 3.614], [9.943, 4.754, 4.517], [1.749, 8.998, 10.532], [1.975, 9.16, 4.926], [3.006, 4.862, 9.605], [7.144, 1.647, 9.367], [4.716, 10.397, 5.601]]}}, "structure_relaxed_by_dft": {"cubic_cell_side_angstrom": 11.041, "positions_angstrom": {"Al": [[1.672, 6.096, 4.438], [1.19, 1.831, 9.502], [4.273, 4.851, 3.567], [2.657, 1.992, 3.402], [1.401, 3.552, 0.575], [2.677, 9.758, 2.191], [10.179, 7.555, 10.742], [2.869, 6.768, 1.508], [6.493, 10.39, 7.731], [8.767, 5.204, 7.273], [3.373, 10.804, 8.488], [4.352, 2.438, 10.091], [5.944, 5.541, 1.817], [6.793, 7.357, 10.929], [5.221, 10.429, 10.416], [10.839, 6.067, 2.119], [5.394, 8.914, 1.777], [7.864, 9.856, 10.353], [10.744, 2.941, 2.369], [7.979, 7.8, 8.538], [0.109, 4.906, 9.066], [3.136, 0.674, 0.702], [6.157, 5.366, 9.249], [2.094, 0.62, 6.316]], "K": [[4.026, 7.55, 7.59], [6.44, 3.273, 5.523], [7.473, 7.3, 4.408], [1.813, 3.815, 6.613], [0.294, 7.957, 7.503], [8.642, 4.165, 0.204], [9.36, 1.618, 6.119], [9.903, 9.995, 2.63]], "O": [[1.746, 7.603, 5.341], [10.861, 0.807, 9.737], [8.575, 1.975, 9.921], [0.286, 5.215, 5.028], [1.942, 10.137, 0.566], [3.627, 9.379, 4.852], [1.304, 10.148, 5.935], [4.409, 2.14, 0.805], [9.994, 3.192, 3.899], [3.931, 0.696, 9.926], [2.905, 0.498, 2.504], [5.943, 9.594, 6.264], [8.466, 8.032, 10.36], [6.309, 7.327, 1.644], [0.189, 8.732, 10.03], [2.004, 1.878, 0.046], [2.498, 9.414, 9.081], [4.402, 5.499, 9.192], [2.528, 4.842, 0.088], [3.181, 3.283, 9.124], [6.324, 9.111, 0.003], [8.659, 4.733, 5.566], [0.536, 3.44, 9.942], [9.544, 5.761, 3.277], [4.243, 2.987, 3.248], [9.067, 10.685, 0.201], [6.299, 1.309, 2.476], [6.326, 9.729, 3.007], [3.715, 8.289, 2.191], [5.306, 0.49, 4.641], [4.114, 5.594, 1.945], [8.016, 0.333, 4.321], [6.443, 7.174, 9.08], [6.559, 5.597, 10.995], [3.775, 0.051, 6.727], [10.247, 4.389, 7.699], [3.095, 5.165, 4.755], [1.504, 6.369, 2.668], [10.226, 6.039, 9.952], [4.437, 10.344, 0.939], [10.988, 4.438, 1.378], [7.839, 9.574, 8.522], [6.995, 1.072, 7.793], [1.942, 1.039, 8.043], [1.435, 9.393, 3.373], [1.485, 2.846, 2.396], [6.714, 0.331, 10.238], [5.987, 2.802, 9.601], [7.278, 4.724, 8.086], [10.079, 1.866, 1.146], [5.047, 9.985, 8.695], [2.146, 1.754, 5.044], [1.764, 5.525, 8.636], [8.834, 6.991, 7.323], [5.926, 5.343, 3.681], [2.347, 7.582, 0.032], [10.306, 7.514, 1.391], [6.302, 3.779, 1.657]], "Si": [[5.389, 2.555, 2.054], [9.706, 1.073, 10.808], [6.617, 0.17, 3.616], [9.863, 4.728, 4.489], [1.73, 8.95, 10.448], [1.974, 9.12, 4.86], [2.954, 4.878, 9.541], [7.098, 1.657, 9.326], [4.708, 10.356, 5.557]]}}, "run_times": ["melt and quench on the learned potential PET-MAD-S 1.6 (with VASP's single points, to correct its pressure), 6 runs (98 to 102 atoms): 5,362 to 9,650 s each on 4 vCPUs (AMD EPYC).", "r²SCAN+rVV10 relaxation in VASP, 6 runs (98 to 102 atoms): 242 to 1,609 s each on 16 vCPUs (AMD EPYC, Intel Xeon).", "r²SCAN response to a field in VASP, 4 runs (98 to 102 atoms): 789 to 2,060 s each on 16 vCPUs (AMD EPYC, Intel Xeon).", "r²SCAN response to a field in VASP (again, by damped steps, as the Born charges had missed their sum rule), 4 runs (98 to 102 atoms): 2,034 to 3,134 s each on 16 vCPUs (AMD EPYC).", "r²SCAN+rVV10 force constants in VASP, 4 runs (98 to 102 atoms): 475 to 953 s each on 16 vCPUs (AMD EPYC).", "r²SCAN+rVV10 elastic constants in VASP, 6 runs (98 to 102 atoms): 712 to 1,847 s each on 16 vCPUs (AMD EPYC, Intel Xeon).", "HSE06 levels in VASP, 4 runs (98 to 102 atoms): 127 to 228 s each on 16 vCPUs (AMD EPYC).", "r²SCAN optical spectrum in VASP, 4 runs (98 to 102 atoms): 516 to 1,000 s each on 16 vCPUs (AMD EPYC, Intel Xeon)."]}